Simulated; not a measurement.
{"formula": "IrPtGa2", "space_group": "P4/mmm", "property": "Mössbauer parameters", "of": {"nucleus": "193Ir"}, "method": {"name": "r²SCAN", "program": "dft", "known_error": "These runs use's own PAW data, which differ from the ground state's."}, "notes": ["Spin–orbit coupling is left out, which can move the gradients at and beside Ir and Pt. In our tests it moved some heavy elements' by next to nothing, and Bi's in Bi₂Se₃ by over half."], "structure": {"cell": {"a": 2.878, "c": 6.941}, "sites": [["Ir", "1a", 0, 0, 0], ["Pt", "1b", 0, 0, 0.5], ["Ga", "2h", 0.5, 0.5, 0.2388]], "relaxed_in": "r²SCAN", "starting_structure": "a calculated one from the Alexandria database"}, "values": {"sites": {"Ir": {"isomer_shift_mm_per_s": -0.8, "quadrupole_splitting_mm_per_s": 2.55, "Vzz_1e21_V_per_m2": 16.5, "asymmetry": 0, "Vzz_axis": "along c"}}}, "ground_state": {"method": "r²SCAN", "program": "dft", "energy_above_hull_meV_per_atom": 89, "magnetic_order": "none"}, "notes_on_the_results": {"notes": ["The parameters are for atoms at rest. Velocities are for the γ ray of 73 keV. The splitting has the sign of eQVzz, for the ground level's tabulated quadrupole moment Q of +751 mb (Stone, IAEA, INDC(NDS)-0833, 2021).", "By Löwdin's projections in the DFT code, Ir's d orbitals hold 8.14 electrons, and dxy + dx²−y² − (dxz + dyz)/2 − dz² is −0.11, with z along the axis of Vzz. These counts move charge from anions to cations, so they compare only between sites with like neighbours, and to about 0.03 electron. A positive imbalance makes Vzz more positive, but uneven p orbitals, which aren't counted, often outweigh it.", "The isomer shift is against Ir metal, from the density at the nucleus by a straight line that is fitted to the measured shifts of 7 sites. So few sites make the known error itself unsure, and five of them are complex ions, which we calculated in salts of our own choice."]}, "run_times": {"this_property": ["r²SCAN single point with electric field gradients (4 atoms, 17,248 k-points): 92 s on 4 vCPUs (Intel Xeon).", "r²SCAN single point with electric field gradients on a coarser k-mesh as a check (4 atoms, 7,056 k-points): 46 s on 4 vCPUs (Intel Xeon).", "r²SCAN single point (4 atoms, 3,584 k-points): 21 s on 4 vCPUs (AMD EPYC).", "Together these used 11 vCPU-minutes."]}}